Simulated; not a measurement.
{"formula": "ZnCrSF5", "space_group": "P1", "property": "refractive index and optical absorption", "method": {"name": "r²SCAN+U by independent particles, moved to HSE06's gap, without excitons, local fields, phonons or spin–orbit coupling", "program": "dft", "known_error": "We have no test on magnets, and in our tests on 54 other crystals with direct gaps over 1.2 eV, it missed the refractive index measured below the gap by 3% on average."}, "notes": ["In a magnet one shift for all transitions is crude, and those within an ion's own shell, which colour many such crystals, are missing.", "The onsets share the error of HSE06's gap. In our tests on 44 magnetic insulators of 3d metals, HSE06 missed the measured gap, mostly an edge of absorption, by 0.7 eV on average, and was usually too wide.", "Coordinates of k are in the reciprocal axes of the conventional cell.", "The remaining notes are on the crystal's structure and ground state.", "In our tests on five chlorides and bromides, the gap in r²SCAN with a U was up to 1.5 eV too narrow. We have tested no fluoride, whose gap may be several eV too narrow.", "r²SCAN+U can choose the wrong magnetic order, or give one to a crystal that really has none."], "caution": "Some of these results are doubtful; see the notes after them.", "structure": {"cell": {"a": 6.148, "b": 6.894, "c": 7.156, "alpha": 62.41, "beta": 79.26, "gamma": 95.75}, "sites": [["Zn", "1a", 0, 0, 0], ["Zn", "1a", 0.4246, 0.3697, 0.3742], ["Cr", "1a", 0.9195, 0.4895, -0.0137], ["Cr", "1a", 0.9191, 0.4747, 0.4943], ["S", "1a", 0.2342, 0.0715, 0.3584], ["S", "1a", 0.3343, 0.177, 0.0483], ["F", "1a", 0.2426, 0.5816, 0.3863], ["F", "1a", 0.2197, 0.4447, 0.8927], ["F", "1a", 0.6333, 0.5423, 0.0818], ["F", "1a", 0.5989, 0.3447, 0.5787], ["F", "1a", 0.8579, 0.7472, 0.2931], ["F", "1a", 0.8826, 0.5793, 0.7012], ["F", "1a", 0.8085, 0.1845, 0.0739], ["F", "1a", 1.063, 0.7872, -0.1019], ["F", "1a", 0.9484, 0.3821, 0.2781], ["F", "1a", 0.9916, 0.2019, 0.692]], "relaxed_in": "r²SCAN+U (U = 1 eV on Cr)", "starting_structure": "a calculated one from the Alexandria database"}, "values": {"refractive_index_at_long_wavelengths": 1.65, "electronic_permittivity": 2.71, "refractive_index_at_589_nm": 1.69, "refractive_index_at_589_nm_by_polarisation": {"nearly perpendicular to the bc plane": 1.6, "at 7° from b": 1.64, "at 21° from c": 1.83}, "birefringence_at_long_wavelengths": 0.188, "birefringence_at_589_nm": 0.232, "abbe_number": null, "onset_of_direct_absorption_at_1_per_μm_eV": 2.72, "onset_above_band_gap_eV": 0.11, "onset_of_direct_absorption_at_10_per_μm_eV": 3.53, "direct_absorption_at_589_nm_per_μm": 0, "efficiency_of_an_ideal_solar_cell_0.5_μm_thick_by_direct_absorption_percent": 2.8}, "ground_state": {"method": "r²SCAN+U", "program": "dft", "energy_above_hull_meV_per_atom": 175, "magnetic_order": "ferrimagnetic"}, "notes_on_the_results": {"notes": ["Every transition is moved up by 1.01 eV, which makes the least direct gap 2.72 eV, as in HSE06. The band gap in HSE06 is 2.61 eV, and without a phonon or the flip of a spin nothing is absorbed between the two.", "The transition across r²SCAN+U's least direct gap, at the zone-boundary point k = (0, 0.5, 0.5), is weak: its Kane energy 2|p|²/m is 0.01 eV, as a mean over polarisations. That is summed over the 2 transitions within about 0.03 eV of the lowest. No transition at that point up to 3.0 eV higher has a mean Kane energy of 1 eV.", "Some polarisation reaches 1 per μm at 2.72 eV, but from 2.84 to 3.43 eV none does, and only at 3.50 eV do they all. The first polarisation lies at 62° from c and the last at 42° from b, 43° apart. In between, the strongest absorption falls back to 0.00 per μm, at 2.98 eV.", "Up to 10 eV, the mean ε₂, smoothed, has peaks of 0.76 at 3.6 eV, 3.7 at 4.5 eV, 0.82 at 6.2 eV and 3.4 at 9.5 eV.", "The mean index rises by 0.0501 from 656 to 486 nm, for an Abbe number of 13.8, which doesn't count, since the crystal absorbs at or near those wavelengths.", "Sunlight (AM1.5G) offers 4.9 mA/cm² above the band gap of 2.61 eV, of which a film 500 nm thick on a mirror, with no reflection at its front, absorbs 1.3 by direct transitions. With only the radiative loss of a perfect absorber with that gap, a film's efficiency would be 2.8%.", "A weaker band lies below the main absorption, and the onset at 1 per μm may be either's.", "The remaining notes are on the crystal's structure and ground state.", "The crystal's relaxation moved far from the starting structure.", "Its opposed Cr moments are equal, as in an antiferromagnet, and it counts as ferrimagnetic only because no symmetry relates their sites."]}, "run_times": {"this_property": ["HSE06 single point with band energies (16 atoms, 36 k-points, bands at 7 k-points, spin-polarised): 91 s on 16 vCPUs (AMD EPYC).", "r²SCAN+U single point with independent-particle optics, 2 runs (16 atoms, 180 k-points, spin-polarised): 1.7 min (1 k-point for the optics, 35 empty bands) and 21 min (64 empty bands) on 16 vCPUs (AMD EPYC).", "Together these used 6.6 vCPU-hours."]}}